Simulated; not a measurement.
{"formula": "Rb2AgScI6", "space_group": "Fm-3m", "property": "Bader charges", "method": {"name": "r²SCAN+rVV10, with Bader's analysis of the density", "program": "our DFT code", "known_error": "In our tests on over 100 crystals, our DFT code's and VASP's mean charges of an element differed by 0.01 e in the median, and by about 0.3 e at most, in perchlorates, where our DFT code's match a calculation with all the electrons."}, "notes": ["A Bader charge is not an oxidation state: in a salt it's usually smaller, and in an alloy it also counts how the atoms share the space.", "Our own script averages the atoms' charges, and gives any maximum of the density on a bond between two like atoms of a non-metal or metalloid to those atoms.", "The values leave out spin–orbit coupling.", "The remaining notes are on the crystal's structure and ground state.", "r²SCAN+rVV10 puts Cu's and Ag's filled d levels too high, so such a compound's gap is typically 1 to 2 eV too narrow, and can close.", "With spin–orbit coupling a gap in r²SCAN+rVV10 is usually too narrow, so it needn't be nearer the real one than the gap without."], "values": {"mean_charges_e": {"Rb": 0.88, "Ag": 0.44, "Sc": 1.79, "I": -0.67}, "mean_basin_volumes_Å3": {"Rb": 33.3, "Ag": 19.7, "Sc": 11.3, "I": 50.1}}, "structure": {"cell": {"a": 11.677}, "sites": [["Rb", "8c", 0.25, 0.25, 0.25], ["Ag", "4a", 0, 0, 0], ["Sc", "4b", 0.5, 0.5, 0.5], ["I", "24e", 0.2542, 0, 0]], "relaxed_in": "r²SCAN+rVV10", "starting_structure": "a calculated one from the Open Quantum Materials Database"}, "ground_state": {"method": "r²SCAN+rVV10", "program": "our DFT code", "energy_above_hull_meV_per_atom": 41, "magnetic_order": "none"}, "run_times": {"this_property": ["Our DFT code, r²SCAN+rVV10 single point with Bader charges (10 atoms, 5×5×5 k-mesh): 21 s on 4 vCPUs (Intel Xeon)."]}}